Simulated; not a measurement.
{"title": "Infrared bands before and after a step. Later ligand exchange, on amorphous SiO₂ with 4.1 OH per nm²: first RuCp₂ binds at O–H and loses Cp as CpH; and in this step the grafted group loses Cp as CpH to another O–H", "sort": "later ligand exchange", "process": "Steps of this sort occur in a precursor's half-cycle of atomic layer deposition. These molecules and this surface are one of many combinations that were calculated for comparison, and need not be a working process.", "equation": "O–H* + O–Ru(C₅H₅)* → (O)₂Ru* + CpH", "notation": "A star marks what is bound to the surface. The atoms before a grafted atom count the surface's hydrogens that its ligands have taken, and it may be bonded to more. Cp is cyclopentadienyl.", "surface": "amorphous SiO₂ with 4.1 OH per nm², carrying the product of O–H* + RuCp₂ → O–Ru(C₅H₅)* + CpH. Its Ru atom is bonded to one O and one OH of the face's own", "molecules": ["RuCp₂, bis(cyclopentadienyl)ruthenium", "CpH, cyclopentadiene"], "series": [{"series": "on amorphous SiO₂ with 4.1 OH per nm²: first M(C₅H₅)₂ binds at O–H and loses Cp as CpH; and in this step the grafted group loses Cp as CpH to another O–H", "what_changes": "the central atom M", "here": "Ru"}], "method": {"structures": "The slab was cut from a glass that the learned potential PET-MAD-S 1.6 quenched from the melt, and that r²SCAN+rVV10 relaxed to zero stress. Its lower part is held, and the cut bonds there are capped with H or OH. That potential chose which silanols to condense, and annealed the top, and r²SCAN+rVV10 then chose among several forms. This is one patch of 1.5 nm² of one glass, whose sites differ from each other and from other patches'. It has strained small rings, and hollows about 5 Å deep. The first exchange was kept to silanols with another Si's within 3.2 Å, so that a second is in reach. A learned potential (or in a few steps a rule) proposed the step's product, and r²SCAN+rVV10 in our DFT code relaxed it and the surface before the step. Lower forms may exist. The periodic cell is 12.05 by 12.04 Å at 91°, with about 10 Å of vacuum along z. For this record each method relaxed all but the 34 held atoms again, in that same cell, by our quasi-Newton optimiser on VASP's forces, to 0.015 eV/Å unless a doubt says otherwise.", "dft": "Plane-wave PAW DFT in VASP 6.6.1, with a cutoff of 520 eV, the Γ point alone, Gaussian smearing of 0.01 eV, a dipole correction, and no spin unless a note says so. A value is r²SCAN+rVV10's unless it names another method.", "vibrations": "Each method's force constants are from central differences of its forces, at ±0.03 Å, or ±0.015 Å for an H on C, N, O, F or another H. Only the atoms whose positions are listed move: the added and the reacting groups, some other groups whose bond to H the step stretches, shortens or turns, and some of the atoms that hold them. The others are held in place, and atoms that a translation of the slab relates share their constants.", "bands": "A band gathers nearby modes with one assignment, and gives their summed intensity and their mean wavenumber, weighted by the intensities of r²SCAN+rVV10's modes. Another method's modes, and those with every moving H replaced by D, are matched by overlap, and left out where that is poor. Modes under 300 cm⁻¹ aren't given, nor the slab's own, nor most that are dark because like groups move out of phase. A band's coupling is the kinetic energy that the held neighbours would have as free masses, as a share of its own. It's stated from 4%, where the band is less sure, and the band is left out from 8%, or from 30% for a ligand's own motion. Some that are given still lie among the slab's own phonons, and would mix with them.", "assignments": "Our code makes the assignments, by each bond's share of the potential energy and the bends' kinetic energies. Shares are rough for bends, and for bonds in a ring or a bridge, so a name with a share under half is unsure too. “On” lists a group's bonded neighbours, and a dash says nothing of a bond's order. Symmetric and antisymmetric compare a bridge's bonds to like atoms, and otherwise the like bonds of the atom that is named first. A skeletal bend changes the directions of the named atom's bonds to heavy atoms. Its share is scaled down above 1100 cm⁻¹, where such motion is mostly recoil. A group is called hydrogen-bonded if its H points towards a C, N, O or F within 2.2 Å, and weakly so within 2.6 Å. Those limits are 2.3 and 2.9 Å for a heavier chalcogen or halogen, and 1.8 and 2.05 Å for a hydride. A force constant is the Cartesian one between the bond's two atoms, along the bond, and not a valence one.", "intensities": "An intensity is the usual double-harmonic one, per mole of cells, for only the named directions of the field. The normal one is from the slope of the whole cell's dipole, so it includes the slab's screening, and is that for a field in the vacuum. The in-plane one sums both directions, from PBEsol's Born charges by perturbation theory, with no dipole correction. These are rough on so few k-points, and what their sum misses zero by is taken off the slab's own heavy atoms. No in-plane one is given for a structure with spin, a gap under 0.5 eV or Born charges that failed our checks, where a band that looks weak may be strong for a field along the surface.", "anharmonicity": "“With anharmonicity” is an estimate for stretches of H, which takes each bond as a Morse oscillator whose exponent is from DFT's forces at ±0.06 Å, with one exponent for all of a carbon's H. It's rough for hydrogen-bonded groups."}, "known_errors": ["Against 27 measured bands of groups on oxides and nitrides, mostly as powders or films, r²SCAN+rVV10's wavenumbers (with anharmonicity for stretches of H, and otherwise harmonic) are a median 1.5% off, or 27 cm⁻¹, with 11 too high. 25 are within 6%, and the worst is 9% off. Of 24 differences of 20 cm⁻¹ or more between like bands, 19 have the right sign, and their median error is 60%. 2 more measured bands couldn't be matched with a calculated one. 1 hadn't finished, and couldn't turn the verdict. That missed our marks, which were a median of 2.5%, nine in ten within 6%, four signs in five, and differences to 50%.", "Intensities weren't checked on surfaces. In 21 measured bands of 8 small gases, r²SCAN+rVV10's are a median 18% off, and lie between 0.7 and 1.6 times the measured ones, which are themselves unsure by 10 to 20%.", "On 10 structures, letting one more shell of atoms move moved the bands above 1200 cm⁻¹ by a median of under 0.1% (at most 0.9%), and moved or split the lower ones by a median 0.7% (at most 7.4%). The former's intensities of over 10 km/mol changed by a median of under 1% (at most 87%).", "On 10 structures, a cutoff of 800 eV with finer grids (or on a metal a finer k-mesh and semicore shells) moved the bands above 1200 cm⁻¹ by a median 0.4% (at most 0.9%), and moved or split the lower ones by a median 0.2% (at most 2.1%). The former's intensities of over 10 km/mol changed by a median 3% (at most 25%).", "Wavenumbers are unscaled, and are for this one structure at rest, with its periodic images moving in phase. Overtones, Fermi resonances, line widths, temperature, other conformers and sites, and coupling to groups that are held are all left out."], "before_the_step": {"moving_atoms": "RuSi₅C₅H₁₀O₆", "modes_given": "38 of 81", "bands": [{"assignment": "O–H stretch of OH on Si", "at": "O92 O99", "modes": 2, "harmonic_per_cm": {"r²SCAN+rVV10": 3841, "rev-vdW-DF2": 3710, "PBEsol": 3740}, "range_per_cm": [3839, 3845], "with_anharmonicity_per_cm": 3655, "harmonic_with_D_per_cm": 2797, "normal_intensity_km_per_mol": {"r²SCAN+rVV10": 43, "rev-vdW-DF2": 40, "PBEsol": 45}, "in_plane_intensity_km_per_mol": {"PBEsol": 170}, "bond_Å": {"r²SCAN+rVV10": 0.96, "rev-vdW-DF2": 0.971, "PBEsol": 0.971}, "force_constant_eV_per_Å2": 50.6}, {"assignment": "O–H stretch of weakly hydrogen-bonded OH on Si", "at": "O90", "modes": 1, "harmonic_per_cm": {"r²SCAN+rVV10": 3766, "rev-vdW-DF2": 3634, "PBEsol": 3616}, "with_anharmonicity_per_cm": 3577, "harmonic_with_D_per_cm": 2741, "normal_intensity_km_per_mol": {"r²SCAN+rVV10": 0.2, "rev-vdW-DF2": 0.6, "PBEsol": 0.0}, "in_plane_intensity_km_per_mol": {"PBEsol": 320}, "bond_Å": {"r²SCAN+rVV10": 0.965, "rev-vdW-DF2": 0.975, "PBEsol": 0.978}, "force_constant_eV_per_Å2": 48.1, "hydrogen_bond": "2.27 Å from H to O"}, {"assignment": "O–H stretch of hydrogen-bonded OH on Si", "at": "O94", "modes": 1, "harmonic_per_cm": {"r²SCAN+rVV10": 3510, "rev-vdW-DF2": 3347, "PBEsol": 3317}, "with_anharmonicity_per_cm": 3266, "harmonic_with_D_per_cm": 2563, "normal_intensity_km_per_mol": {"r²SCAN+rVV10": 9.4, "rev-vdW-DF2": 10, "PBEsol": 11}, "in_plane_intensity_km_per_mol": {"PBEsol": 2200}, "bond_Å": {"r²SCAN+rVV10": 0.974, "rev-vdW-DF2": 0.988, "PBEsol": 0.991}, "force_constant_eV_per_Å2": 43.2, "hydrogen_bond": "1.78 Å from H to O"}, {"assignment": "O–H stretch of hydrogen-bonded OH on Ru and Si", "at": "O96", "modes": 1, "harmonic_per_cm": {"r²SCAN+rVV10": 3362, "rev-vdW-DF2": 3161, "PBEsol": 2921}, "with_anharmonicity_per_cm": 3123, "harmonic_with_D_per_cm": 2451, "normal_intensity_km_per_mol": {"r²SCAN+rVV10": 2.4, "rev-vdW-DF2": 2.6, "PBEsol": 2.4}, "in_plane_intensity_km_per_mol": {"PBEsol": 1100}, "bond_Å": {"r²SCAN+rVV10": 0.985, "rev-vdW-DF2": 1.001, "PBEsol": 1.018}, "force_constant_eV_per_Å2": 38.5, "hydrogen_bond": "1.79 Å from H to O"}, {"assignment": "C–H stretch of CH on two C and Ru", "at": "C102 C103 C104 C105 C106", "modes": 5, "harmonic_per_cm": {"r²SCAN+rVV10": 3208, "rev-vdW-DF2": 3122, "PBEsol": 3136}, "range_per_cm": [3194, 3226], "with_anharmonicity_per_cm": 3081, "harmonic_with_D_per_cm": 2377, "normal_intensity_km_per_mol": {"r²SCAN+rVV10": 1.3, "rev-vdW-DF2": 1.1, "PBEsol": 0.5}, "in_plane_intensity_km_per_mol": {"PBEsol": 2.0}, "bond_Å": {"r²SCAN+rVV10": 1.081, "rev-vdW-DF2": 1.09, "PBEsol": 1.092}, "force_constant_eV_per_Å2": 33.8}, {"assignment": "bend of CH on two C and Ru", "at": "C102 C103 C104 C105 C106", "share_percent": 56, "mixed_with": "C–C stretch of CH on two C and Ru (35%)", "modes": 2, "harmonic_per_cm": {"r²SCAN+rVV10": 1420, "rev-vdW-DF2": 1383, "PBEsol": 1381}, "range_per_cm": [1414, 1429], "harmonic_with_D_per_cm": 1301, "normal_intensity_km_per_mol": {"r²SCAN+rVV10": 1.1, "rev-vdW-DF2": 1.1, "PBEsol": 1.0}, "in_plane_intensity_km_per_mol": {"PBEsol": 1.2}}, {"assignment": "C–C stretch of CH on two C and Ru", "at": "C103 C104 C105 C106", "share_percent": 69, "modes": 2, "harmonic_per_cm": {"r²SCAN+rVV10": 1371, "rev-vdW-DF2": 1340, "PBEsol": 1352}, "harmonic_with_D_per_cm": 1341, "normal_intensity_km_per_mol": {"r²SCAN+rVV10": 0.2, "rev-vdW-DF2": 0.3, "PBEsol": 0.6}, "in_plane_intensity_km_per_mol": {"PBEsol": 2.0}, "bond_Å": {"r²SCAN+rVV10": 1.436, "rev-vdW-DF2": 1.441, "PBEsol": 1.439}, "force_constant_eV_per_Å2": 27.4}, {"assignment": "C–C stretch of CH on two C and Ru", "at": "C103 C104 C105 C106", "share_percent": 63, "modes": 1, "harmonic_per_cm": {"r²SCAN+rVV10": 1120, "rev-vdW-DF2": 1095, "PBEsol": 1107}, "harmonic_with_D_per_cm": 1062, "normal_intensity_km_per_mol": {"r²SCAN+rVV10": 0.6, "rev-vdW-DF2": 0.4, "PBEsol": 0.0}, "in_plane_intensity_km_per_mol": {"PBEsol": 9.7}, "bond_Å": {"r²SCAN+rVV10": 1.435, "rev-vdW-DF2": 1.441, "PBEsol": 1.439}, "force_constant_eV_per_Å2": 27.5}, {"assignment": "Si–O stretch of O on Ru and Si", "at": "O98", "share_percent": 71, "modes": 1, "harmonic_per_cm": {"r²SCAN+rVV10": 1082, "rev-vdW-DF2": 1054, "PBEsol": 1071}, "harmonic_with_D_per_cm": 1068, "normal_intensity_km_per_mol": {"r²SCAN+rVV10": 100, "rev-vdW-DF2": 65, "PBEsol": 110}, "in_plane_intensity_km_per_mol": {"PBEsol": 130}, "bond_Å": {"r²SCAN+rVV10": 1.577, "rev-vdW-DF2": 1.59, "PBEsol": 1.593}, "force_constant_eV_per_Å2": 35.1}, {"assignment": "bend of CH on two C and Ru", "at": "C102 C103 C104 C105 C106", "share_percent": 79, "mixed_with": "C–C stretch of CH on two C and Ru (18%)", "modes": 2, "harmonic_per_cm": {"r²SCAN+rVV10": 1063, "rev-vdW-DF2": 1031, "PBEsol": 1024}, "range_per_cm": [1060, 1069], "normal_intensity_km_per_mol": {"r²SCAN+rVV10": 4.8, "rev-vdW-DF2": 1.5, "PBEsol": 1.3}, "in_plane_intensity_km_per_mol": {"PBEsol": 3.9}}, {"assignment": "Si–O stretch of OH on Si", "at": "O94", "share_percent": 48, "mixed_with": "bend of OH on Si (16%)", "modes": 1, "harmonic_per_cm": {"r²SCAN+rVV10": 1056, "rev-vdW-DF2": 1039, "PBEsol": 1039}, "harmonic_with_D_per_cm": 1007, "normal_intensity_km_per_mol": {"r²SCAN+rVV10": 3.7, "rev-vdW-DF2": 33, "PBEsol": 15}, "in_plane_intensity_km_per_mol": {"PBEsol": 53}, "bond_Å": {"r²SCAN+rVV10": 1.595, "rev-vdW-DF2": 1.606, "PBEsol": 1.602}, "force_constant_eV_per_Å2": 31.5}, {"assignment": "bend of CH on two C and Ru", "at": "C102 C103 C104 C105 C106", "share_percent": 52, "mixed_with": "C–C stretch of CH on two C and Ru (36%)", "modes": 2, "harmonic_per_cm": {"r²SCAN+rVV10": 1012, "rev-vdW-DF2": 983, "PBEsol": 983}, "range_per_cm": [999, 1015], "by_field_per_cm": {"normal": 1000, "in_plane": 1014}, "harmonic_with_D_per_cm": 779, "normal_intensity_km_per_mol": {"r²SCAN+rVV10": 7.2, "rev-vdW-DF2": 6.1, "PBEsol": 8.0}, "in_plane_intensity_km_per_mol": {"PBEsol": 52}}, {"assignment": "bend of OH on Si", "at": "O90", "share_percent": 44, "mixed_with": "bend of OH on Ru and Si (19%); Si–O stretch of OH on Si (19%)", "modes": 1, "harmonic_per_cm": {"r²SCAN+rVV10": 992, "rev-vdW-DF2": 977, "PBEsol": 983}, "normal_intensity_km_per_mol": {"r²SCAN+rVV10": 1.4, "rev-vdW-DF2": 0.0, "PBEsol": 3.5}, "in_plane_intensity_km_per_mol": {"PBEsol": 63}}, {"assignment": "Si–O stretch of OH on Si", "at": "O90 O92 O99", "share_percent": 61, "mixed_with": "motion of the slab's own bonds (17%)", "modes": 4, "harmonic_per_cm": {"r²SCAN+rVV10": 924, "rev-vdW-DF2": 899, "PBEsol": 910}, "range_per_cm": [909, 970], "by_field_per_cm": {"normal": 956, "in_plane": 922}, "harmonic_with_D_per_cm": 917, "normal_intensity_km_per_mol": {"r²SCAN+rVV10": 90, "rev-vdW-DF2": 81, "PBEsol": 91}, "in_plane_intensity_km_per_mol": {"PBEsol": 1500}, "bond_Å": {"r²SCAN+rVV10": 1.624, "rev-vdW-DF2": 1.637, "PBEsol": 1.633}, "force_constant_eV_per_Å2": 27.5}, {"assignment": "Si–O stretch of OH on Ru and Si", "at": "O96", "share_percent": 54, "mixed_with": "Si–O stretch of OH on Si (19%)", "modes": 1, "harmonic_per_cm": {"r²SCAN+rVV10": 913, "rev-vdW-DF2": 892, "PBEsol": 898}, "normal_intensity_km_per_mol": {"r²SCAN+rVV10": 15, "rev-vdW-DF2": 9.6, "PBEsol": 13}, "in_plane_intensity_km_per_mol": {"PBEsol": 300}, "bond_Å": {"r²SCAN+rVV10": 1.638, "rev-vdW-DF2": 1.651, "PBEsol": 1.647}, "force_constant_eV_per_Å2": 23.7}, {"assignment": "bend of OH on Si", "at": "O92 O94 O99", "share_percent": 63, "modes": 3, "harmonic_per_cm": {"r²SCAN+rVV10": 858, "rev-vdW-DF2": 840, "PBEsol": 837}, "range_per_cm": [852, 889], "by_field_per_cm": {"normal": 863, "in_plane": 857}, "normal_intensity_km_per_mol": {"r²SCAN+rVV10": 95, "rev-vdW-DF2": 71, "PBEsol": 87}, "in_plane_intensity_km_per_mol": {"PBEsol": 690}}, {"assignment": "bend of CH on two C and Ru", "at": "C102 C103 C104 C105 C106", "modes": 6, "harmonic_per_cm": {"r²SCAN+rVV10": 848, "rev-vdW-DF2": 823, "PBEsol": 822}, "range_per_cm": [828, 901], "harmonic_with_D_per_cm": 662, "normal_intensity_km_per_mol": {"r²SCAN+rVV10": 4.3, "rev-vdW-DF2": 22, "PBEsol": 2.7}, "in_plane_intensity_km_per_mol": {"PBEsol": 210}}, {"assignment": "skeletal bend at CH on two C and Ru", "at": "C102 C104 C105", "share_percent": 44, "mixed_with": "bend of CH on two C and Ru (30%); skeletal bend at Ru on five C and two O (17%)", "modes": 1, "harmonic_per_cm": {"r²SCAN+rVV10": 828, "rev-vdW-DF2": 801, "PBEsol": 796}, "normal_intensity_km_per_mol": {"r²SCAN+rVV10": 0.1, "rev-vdW-DF2": 0.1, "PBEsol": 0.4}, "in_plane_intensity_km_per_mol": {"PBEsol": 3.0}}, {"assignment": "symmetric Ru–C stretch of CH on two C and Ru", "at": "C102 C104 C105 C106", "share_percent": 43, "mixed_with": "Ru–O stretch of OH on Ru and Si (33%)", "coupling_percent": 19, "modes": 1, "harmonic_per_cm": {"r²SCAN+rVV10": 403, "rev-vdW-DF2": 397, "PBEsol": 413}, "harmonic_with_D_per_cm": 379, "normal_intensity_km_per_mol": {"r²SCAN+rVV10": 0.5, "rev-vdW-DF2": 0.4, "PBEsol": 1.3}, "in_plane_intensity_km_per_mol": {"PBEsol": 69}, "bond_Å": {"r²SCAN+rVV10": 2.108, "rev-vdW-DF2": 2.117, "PBEsol": 2.094}, "force_constant_eV_per_Å2": 9.0}], "strongest_left_out_for_their_coupling": ["skeletal bend at CH on two C and Ru", "bend of OH on Ru and Si", "torsion of OH on Si", "Ru–O stretch of O on Ru and Si", "Ru–C stretch of CH on two C and Ru", "skeletal bend at Si on four O"], "agreement": "rev-vdW-DF2's wavenumbers lie a mean 2.8% below r²SCAN+rVV10's, and it agrees on the order of 43 of 43 pairs of bands 20 to 200 cm⁻¹ apart. PBEsol's wavenumbers lie a mean 2.8% below r²SCAN+rVV10's, and it agrees on the order of 41 of 43 pairs of bands 20 to 200 cm⁻¹ apart.", "positions_Å": "Si69 5.93 11.38 13.14; Si71 10.09 12.74 13.23; Si72 7.99 18.61 13.52; Si74 7.21 13.96 13.62; Si79 11.06 18.56 13.64; O90 7.14 10.41 13.65; H91 8.03 10.75 13.51; O92 10.98 12.86 14.57; H93 10.71 13.51 15.22; O94 6.99 19.74 14.03; H95 7.01 20.68 13.79; O96 7.70 17.37 14.55; H97 8.19 16.51 14.55; O98 7.32 14.97 14.83; O99 11.14 17.26 14.60; H100 12.01 16.91 14.82; Ru101 5.80 16.38 14.77; C102 4.04 16.88 15.80; C103 3.91 15.57 15.22; C104 4.07 15.72 13.80; C105 4.28 17.12 13.52; C106 4.23 17.84 14.75; H107 4.02 17.10 16.86; H108 3.76 14.64 15.75; H109 4.06 14.92 13.07; H110 4.46 17.54 12.54; H111 4.40 18.90 14.88"}, "after_the_step": {"moving_atoms": "RuSi₅H₄O₆", "modes_given": "14 of 48", "bands": [{"assignment": "O–H stretch of OH on Si", "at": "O92 O99", "modes": 2, "harmonic_per_cm": {"r²SCAN+rVV10": 3843, "rev-vdW-DF2": 3713, "PBEsol": 3742}, "range_per_cm": [3832, 3859], "with_anharmonicity_per_cm": 3659, "harmonic_with_D_per_cm": 2799, "normal_intensity_km_per_mol": {"r²SCAN+rVV10": 37, "rev-vdW-DF2": 33, "PBEsol": 40}, "bond_Å": {"r²SCAN+rVV10": 0.96, "rev-vdW-DF2": 0.971, "PBEsol": 0.97}, "force_constant_eV_per_Å2": 50.8}, {"assignment": "O–H stretch of hydrogen-bonded OH on Si", "at": "O90", "modes": 1, "harmonic_per_cm": {"r²SCAN+rVV10": 3696, "rev-vdW-DF2": 3543, "PBEsol": 3475}, "with_anharmonicity_per_cm": 3498, "harmonic_with_D_per_cm": 2689, "normal_intensity_km_per_mol": {"r²SCAN+rVV10": 2.0, "rev-vdW-DF2": 2.0, "PBEsol": 1.4}, "bond_Å": {"r²SCAN+rVV10": 0.968, "rev-vdW-DF2": 0.98, "PBEsol": 0.986}, "force_constant_eV_per_Å2": 45.9, "hydrogen_bond": "2.01 Å from H to O"}, {"assignment": "O–H stretch of hydrogen-bonded OH on Si", "at": "O94", "modes": 1, "harmonic_per_cm": {"r²SCAN+rVV10": 3453, "rev-vdW-DF2": 3298, "PBEsol": 3215}, "with_anharmonicity_per_cm": 3206, "harmonic_with_D_per_cm": 2519, "normal_intensity_km_per_mol": {"r²SCAN+rVV10": 0.8, "rev-vdW-DF2": 0.7, "PBEsol": 0.9}, "bond_Å": {"r²SCAN+rVV10": 0.978, "rev-vdW-DF2": 0.991, "PBEsol": 0.997}, "force_constant_eV_per_Å2": 41.4, "hydrogen_bond": "1.72 Å from H to O"}, {"assignment": "bend of OH on Si", "at": "O90 O94", "modes": 1, "harmonic_per_cm": {"r²SCAN+rVV10": 1103, "rev-vdW-DF2": 1091, "PBEsol": 1107}, "normal_intensity_km_per_mol": {"r²SCAN+rVV10": 3.9, "rev-vdW-DF2": 1.4, "PBEsol": 2.4}}, {"assignment": "Si–O stretch of O on Ru and Si", "at": "O96 O98", "share_percent": 69, "modes": 1, "harmonic_per_cm": {"r²SCAN+rVV10": 1036, "rev-vdW-DF2": 999, "PBEsol": 1009}, "harmonic_with_D_per_cm": 1037, "normal_intensity_km_per_mol": {"r²SCAN+rVV10": 160, "rev-vdW-DF2": 150, "PBEsol": 120}, "bond_Å": {"r²SCAN+rVV10": 1.603, "rev-vdW-DF2": 1.618, "PBEsol": 1.616}, "force_constant_eV_per_Å2": 28.8}, {"assignment": "Si–O stretch of OH on Si", "at": "O94", "share_percent": 44, "mixed_with": "Si–O stretch of O on Ru and Si (17%)", "modes": 1, "harmonic_per_cm": {"r²SCAN+rVV10": 1021, "rev-vdW-DF2": 997, "PBEsol": 1016}, "harmonic_with_D_per_cm": 993, "normal_intensity_km_per_mol": {"r²SCAN+rVV10": 4.9, "rev-vdW-DF2": 0.0, "PBEsol": 19}, "bond_Å": {"r²SCAN+rVV10": 1.607, "rev-vdW-DF2": 1.618, "PBEsol": 1.61}, "force_constant_eV_per_Å2": 29.8}, {"assignment": "Si–O stretch of OH on Si", "at": "O90 O92 O99", "share_percent": 68, "mixed_with": "motion of the slab's own bonds (19%)", "modes": 3, "harmonic_per_cm": {"r²SCAN+rVV10": 963, "rev-vdW-DF2": 934, "PBEsol": 945}, "range_per_cm": [950, 973], "harmonic_with_D_per_cm": 943, "normal_intensity_km_per_mol": {"r²SCAN+rVV10": 42, "rev-vdW-DF2": 30, "PBEsol": 42}, "bond_Å": {"r²SCAN+rVV10": 1.623, "rev-vdW-DF2": 1.636, "PBEsol": 1.631}, "force_constant_eV_per_Å2": 27.7}, {"assignment": "Si–O stretch of O on Ru and Si", "at": "O96", "share_percent": 63, "mixed_with": "Si–O stretch of OH on Si (22%)", "modes": 1, "harmonic_per_cm": {"r²SCAN+rVV10": 906, "rev-vdW-DF2": 871, "PBEsol": 877}, "harmonic_with_D_per_cm": 901, "normal_intensity_km_per_mol": {"r²SCAN+rVV10": 26, "rev-vdW-DF2": 29, "PBEsol": 25}, "bond_Å": {"r²SCAN+rVV10": 1.615, "rev-vdW-DF2": 1.632, "PBEsol": 1.63}, "force_constant_eV_per_Å2": 27.0}, {"assignment": "Si–O stretch of OH on Si", "at": "O90 O94", "share_percent": 51, "mixed_with": "bend of OH on Si (18%)", "modes": 1, "harmonic_per_cm": {"r²SCAN+rVV10": 888, "rev-vdW-DF2": 860, "PBEsol": 870}, "normal_intensity_km_per_mol": {"r²SCAN+rVV10": 1.4, "rev-vdW-DF2": 3.6, "PBEsol": 0.6}, "bond_Å": {"r²SCAN+rVV10": 1.617, "rev-vdW-DF2": 1.629, "PBEsol": 1.623}, "force_constant_eV_per_Å2": 28.1}, {"assignment": "bend of OH on Si", "at": "O92 O99", "share_percent": 66, "mixed_with": "Si–O stretch of OH on Si (16%); motion of the slab's own bonds (16%)", "modes": 2, "harmonic_per_cm": {"r²SCAN+rVV10": 870, "rev-vdW-DF2": 851, "PBEsol": 844}, "range_per_cm": [860, 870], "normal_intensity_km_per_mol": {"r²SCAN+rVV10": 120, "rev-vdW-DF2": 110, "PBEsol": 110}}], "strongest_left_out_for_their_coupling": ["torsion of OH on Si", "skeletal bend at Si on four O"], "agreement": "rev-vdW-DF2's wavenumbers lie a mean 3.1% below r²SCAN+rVV10's, and it agrees on the order of 17 of 17 pairs of bands 20 to 200 cm⁻¹ apart. PBEsol's wavenumbers lie a mean 2.8% below r²SCAN+rVV10's, and it agrees on the order of 17 of 17 pairs of bands 20 to 200 cm⁻¹ apart.", "positions_Å": "Si69 5.89 11.34 13.12; Si71 10.11 12.75 13.24; Si72 8.31 18.92 13.40; Si74 7.20 13.91 13.61; Si79 11.26 18.28 13.70; O90 7.16 10.50 13.71; H91 7.91 11.07 13.91; O92 11.06 12.88 14.54; H93 11.12 13.74 14.96; O94 8.62 20.49 13.20; O96 7.14 18.61 14.46; H97 7.91 21.15 13.30; O98 7.16 14.83 14.92; O99 11.89 17.06 14.56; H100 12.77 17.19 14.93; Ru101 6.99 16.74 14.85"}, "difference_spectrum": {"about": "r²SCAN+rVV10's harmonic spectrum of the moving groups alone, after the step less before, for a field along the normal, with Gaussian lines 20 cm⁻¹ wide at half height. These are its largest peaks above 1150 cm⁻¹ that come from the bands given, each as the km/mol of one line of the same height. A band that only shifts makes a loss beside a gain, though one of the two can be too low or too weak to be listed. Gases aren't included. Nor are any groups that were held, whose intensities can change by as much or more, as an adsorbate screens or turns them.", "peaks": [{"per_cm": 3863, "gain": 10, "mostly": "O–H stretch of OH on Si"}, {"per_cm": 3845, "loss": 31, "mostly": "O–H stretch of OH on Si"}, {"per_cm": 3827, "gain": 11, "mostly": "O–H stretch of OH on Si"}, {"per_cm": 3696, "gain": 2.0, "mostly": "O–H stretch of hydrogen-bonded OH on Si"}, {"per_cm": 3510, "loss": 9.4, "mostly": "O–H stretch of hydrogen-bonded OH on Si"}, {"per_cm": 3362, "loss": 2.4, "mostly": "O–H stretch of hydrogen-bonded OH on Ru and Si"}, {"per_cm": 3205, "loss": 1.0, "mostly": "C–H stretch of CH on two C and Ru"}, {"per_cm": 1414, "loss": 1.1, "mostly": "bend of CH on two C and Ru"}]}, "notes": ["The runs after the step had spin. They started from the moments of our DFT code's search for the lowest electronic state, and r²SCAN+rVV10's held the total moment at 4 μB. No other state was tried in VASP.", "Each run's warm-up is at the atoms' fixed density, where VASP warns that the stress and forces aren't correct. Those forces aren't used."], "run_times": ["r²SCAN+rVV10 relaxation in VASP, after a rough warm-up in PBEsol, 2 runs (100 to 111 atoms): 976 to 4,645 s each on 32 vCPUs (AMD EPYC).", "r²SCAN+rVV10 force constants and dipole derivatives by finite differences in VASP, after a rough warm-up in PBEsol, 21 runs (100 to 111 atoms): 1,019 to 10,373 s each on 32 vCPUs (AMD EPYC, Intel Xeon).", "rev-vdW-DF2 relaxation in VASP, after a rough warm-up in PBEsol, 2 runs (100 to 111 atoms): 1,829 to 3,057 s each on 16 vCPUs (AMD EPYC).", "rev-vdW-DF2 force constants and dipole derivatives by finite differences in VASP, after a rough warm-up in PBEsol, 19 runs (100 to 111 atoms): 967 to 13,313 s each on 16 vCPUs (AMD EPYC, Intel Xeon).", "PBEsol relaxation in VASP, after a rough warm-up in PBEsol, 2 runs (100 to 111 atoms): 1,877 to 2,289 s each on 16 vCPUs (AMD EPYC).", "PBEsol force constants and dipole derivatives by finite differences in VASP, after a rough warm-up in PBEsol, 19 runs (100 to 111 atoms): 397 to 15,333 s each on 16 vCPUs (AMD EPYC, Intel Xeon).", "PBEsol Born charges by perturbation theory in VASP, after a rough warm-up in PBEsol (111 atoms): 4,720 s on 16 vCPUs (AMD EPYC)."]}